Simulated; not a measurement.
{"material": "amorphous Zr₀.₈Ho₀.₂O₁.₉ on 4H-SiC", "family": "amorphous insulators on GaN and silicon carbide", "design": {"channel": "4H-SiC", "host": "Zr", "guest": "Ho", "share": 0.2, "nitrogen": 0}, "what": "one cell of amorphous Zr₀.₈Ho₀.₂O₁.₉", "formula": "Ho6Zr24O57", "method": "Quenched from the melt with the learned potential PET-MAD, which also gave the vibrations, and relaxed with its cell in r²SCAN (our DFT code). The gap with vibrations is from one snapshot, so its difference from the gap at rest is noisy. A gap is at Γ. It passes over one filled level for every 20 anions, and up to as many empty ones that are spread over fewer than ten atoms. The optical permittivity is from r²SCAN in VASP.", "check_against_measurements": {"summary": "Barriers for holes were compared with 18 photoemission values from three groups, mostly of simple oxides on GaN. A change of insulator within one group's values was 0.63 eV off, against 1.03 eV for predicting no change, but among the metal oxides alone it was hardly better than predicting no change. Barriers for electrons failed the same check (1.6 eV off, no better than no change), and oxynitrides, the interface's own dipole and the other properties are unchecked.", "properties": {"barrier for holes": {"bar": "missed, with an error in a change of 0.63 eV, where 0.5 was allowed and predicting no change gives 1.03", "least_change_taken_as_resolved": "0.65 eV"}}, "failed": {"barrier for electrons": "an error in a change of 1.63 eV, against a bar of 0.50 and 1.60 for predicting no change"}}, "known_limit": "Against 12 measured cases on GaN and SiC, ten of this method's conduction edges were within about 0.8 eV, as often high as low. MgO's was about 3 eV too low, and that of an oxide of Al and Ti 1.5 eV too high. So a change in the barrier for electrons between insulators was no better than predicting none. Where our DFT code holds a lanthanide's 4f shell in the core, it uses pslibrary's PAW files with an added f projector. That projector was set by agreement with VASP, so a repeat in VASP isn't wholly independent.", "caveats": ["The learned potential treated Ho as Y. DFT has Ho with its 4f shell in the core, so the edges leave out any 4f levels.", "By our own rule, a cell is partly crystallised if its cations' strongest Bragg peak is over half a perfect crystal's. Glassy ones have 0.15 to 0.4 of it, and some lie between.", "The hybrid's gaps of these glasses can miss those of real films by about 2 eV either way. Silica's is 9.9 eV against a measured 8.9 (Afanas'ev and Stesmans, 2000), and MgO's barriers on GaN are 2.3 eV for holes and 0.1 for electrons, against a measured 1.2 and 2.8 (Supardan and colleagues, 2019)."], "quench_ps": 13.8, "partly_crystallised": false, "density_g_cm3": 6.162, "optical_permittivity_zz": 4.449, "gap_ev": {"r2scan": 4.166, "hse06": 5.241, "dielectric_dependent_pbe0": 5.769, "dielectric_dependent_pbe0_with_vibrations": 5.577}, "cations": {"Ho": {"anions_around": 7.0, "median_bond_angstrom": 2.285}, "Zr": {"anions_around": 6.917, "median_bond_angstrom": 2.155}}, "largest_force_left_ev_angstrom": 0.038, "structure_from_learned_potential": {"lattice_angstrom": [[10.357, 0.0, 0.0], [0.0, 10.357, 0.0], [0.0, 0.0, 10.357]], "sites_fractional": [["O", 0.6864, 0.6431, 0.9411], ["Ho", 0.0756, 0.5557, 0.6144], ["O", 0.5192, 0.2734, 0.6714], ["O", 0.0898, 0.9617, 0.474], ["Zr", 0.5931, 0.3589, 0.2367], ["O", 0.2716, 0.9451, 0.2933], ["O", 0.1747, 0.401, 0.056], ["O", 0.6395, 0.0197, 0.5685], ["Zr", 0.314, 0.218, 0.0237], ["O", 0.7992, 0.387, 0.2102], ["Zr", 0.814, 0.7536, 0.8215], ["Zr", 0.7901, 0.5165, 0.0545], ["O", 0.1189, 0.4055, 0.7659], ["O", 0.2636, 0.5982, 0.7934], ["Zr", 0.6869, 0.5201, 0.5905], ["Zr", 0.9398, 0.7796, 0.1658], ["O", 0.5277, 0.8835, 0.3577], ["Ho", 0.5254, 0.9449, 0.9389], ["O", 0.6802, 0.9076, 0.7939], ["O", 0.2783, 0.2327, 0.6172], ["O", 0.2588, 0.6278, 0.056], ["O", 0.3998, 0.3882, 0.8922], ["Ho", 0.0078, 0.2776, 0.1006], ["O", 0.8806, 0.9301, 0.2822], ["O", 0.9906, 0.5968, 0.0868], ["Zr", 0.5932, 0.2896, 0.8552], ["Zr", 0.4167, 0.5539, 0.4295], ["O", 0.1602, 0.8108, 0.936], ["O", 0.3046, 0.4383, 0.2872], ["O", 0.4752, 0.3565, 0.4173], ["O", 0.8985, 0.4556, 0.5676], ["Zr", 0.1112, 0.5425, 0.9203], ["Zr", 0.4569, 0.0401, 0.2538], ["O", 0.1974, 0.1926, 0.2288], ["Zr", 0.1679, 0.5462, 0.2178], ["O", 0.4625, 0.7744, 0.0835], ["O", 0.9184, 0.4041, 0.9531], ["Zr", 0.037, 0.986, 0.9216], ["O", 0.0352, 0.4366, 0.3171], ["O", 0.8882, 0.8428, 0.9929], ["O", 0.1057, 0.737, 0.2703], ["O", 0.768, 0.6837, 0.1946], ["O", 0.4094, 0.1307, 0.418], ["Zr", 0.7993, 0.0417, 0.6907], ["O", 0.1279, 0.7498, 0.5964], ["O", 0.635, 0.3865, 0.0272], ["O", 0.9689, 0.6234, 0.8023], ["O", 0.928, 0.9037, 0.7568], ["Zr", 0.2567, 0.8272, 0.1192], ["O", 0.7298, 0.7, 0.647], ["Zr", 0.1559, 0.0833, 0.6216], ["Zr", 0.2732, 0.2812, 0.4016], ["O", 0.6203, 0.9688, 0.1292], ["O", 0.5949, 0.65, 0.4354], ["O", 0.8878, 0.1075, 0.0319], ["O", 0.3135, 0.9384, 0.5925], ["O", 0.1376, 0.158, 0.9714], ["O", 0.0823, 0.9427, 0.126], ["Ho", 0.4511, 0.6088, 0.9419], ["Zr", 0.2552, 0.8038, 0.7451], ["O", 0.0904, 0.2089, 0.4593], ["O", 0.2523, 0.4669, 0.5267], ["Zr", 0.5961, 0.2036, 0.5056], ["Zr", 0.078, 0.049, 0.3055], ["Ho", 0.9058, 0.3257, 0.7533], ["Zr", 0.7818, 0.0609, 0.1846], ["O", 0.713, 0.4286, 0.7591], ["Zr", 0.34, 0.3975, 0.7], ["O", 0.9908, 0.1323, 0.7271], ["O", 0.6485, 0.1619, 0.3025], ["O", 0.6993, 0.3877, 0.4321], ["Zr", 0.242, 0.8185, 0.4461], ["O", 0.33, 0.6877, 0.3055], ["Zr", 0.8913, 0.3313, 0.4036], ["O", 0.9244, 0.1775, 0.2772], ["O", 0.5357, 0.543, 0.2139], ["O", 0.4663, 0.1468, 0.908], ["O", 0.4406, 0.7921, 0.811], ["Ho", 0.5506, 0.8264, 0.5856], ["Zr", 0.5834, 0.7334, 0.2431], ["O", 0.4513, 0.2342, 0.1665], ["O", 0.8052, 0.2028, 0.5551], ["O", 0.3704, 0.7128, 0.551], ["O", 0.1897, 0.9884, 0.7905], ["O", 0.4916, 0.515, 0.6325], ["O", 0.7444, 0.1731, 0.8195], ["O", 0.3523, 0.0061, 0.0738]]}, "structure_after_r2scan": {"lattice_angstrom": [[10.074, 0.13, 0.216], [0.13, 10.603, -0.2], [0.216, -0.2, 10.331]], "sites_fractional": [["O", 0.684, 0.6425, 0.9428], ["Ho", 0.0744, 0.5626, 0.623], ["O", 0.5156, 0.2733, 0.6728], ["O", 0.0902, 0.9659, 0.477], ["Zr", 0.5975, 0.3484, 0.2385], ["O", 0.271, 0.9389, 0.2901], ["O", 0.1745, 0.3953, 0.0577], ["O", 0.6425, 0.0199, 0.5678], ["Zr", 0.3061, 0.2158, 0.0364], ["O", 0.8062, 0.3824, 0.2045], ["Zr", 0.8109, 0.7615, 0.8299], ["Zr", 0.7837, 0.5177, 0.0598], ["O", 0.1188, 0.4079, 0.7639], ["O", 0.255, 0.6025, 0.7831], ["Zr", 0.6942, 0.5216, 0.5942], ["Zr", 0.9351, 0.7785, 0.1724], ["O", 0.527, 0.8834, 0.3556], ["Ho", 0.5141, 0.954, 0.9333], ["O", 0.6789, 0.9135, 0.791], ["O", 0.272, 0.2393, 0.6146], ["O", 0.2605, 0.6227, 0.0485], ["O", 0.4052, 0.4095, 0.8836], ["Ho", 0.9957, 0.2796, 0.0989], ["O", 0.8745, 0.9279, 0.2923], ["O", 0.9879, 0.5945, 0.0906], ["Zr", 0.5877, 0.2968, 0.8579], ["Zr", 0.4254, 0.5498, 0.4337], ["O", 0.1654, 0.816, 0.9366], ["O", 0.3127, 0.4392, 0.2846], ["O", 0.4745, 0.3499, 0.4196], ["O", 0.9051, 0.4515, 0.5728], ["Zr", 0.1092, 0.5365, 0.9217], ["Zr", 0.4524, 0.0391, 0.2512], ["O", 0.1995, 0.1898, 0.2274], ["Zr", 0.1738, 0.5414, 0.2137], ["O", 0.4615, 0.7743, 0.0779], ["O", 0.9199, 0.4061, 0.9496], ["Zr", 0.0369, 0.9876, 0.9272], ["O", 0.0433, 0.4288, 0.3151], ["O", 0.8745, 0.8519, 0.0096], ["O", 0.1115, 0.7354, 0.2648], ["O", 0.762, 0.6842, 0.1966], ["O", 0.3993, 0.1313, 0.4175], ["Zr", 0.8039, 0.0425, 0.6906], ["O", 0.1211, 0.7517, 0.59], ["O", 0.6342, 0.386, 0.0312], ["O", 0.9702, 0.6309, 0.8119], ["O", 0.9311, 0.9065, 0.7703], ["Zr", 0.2541, 0.8245, 0.1137], ["O", 0.7345, 0.698, 0.6563], ["Zr", 0.1677, 0.083, 0.6207], ["Zr", 0.2709, 0.2876, 0.3981], ["O", 0.6136, 0.9792, 0.1159], ["O", 0.6007, 0.6553, 0.444], ["O", 0.8843, 0.1107, 0.0258], ["O", 0.3217, 0.9344, 0.5856], ["O", 0.1347, 0.1561, 0.9718], ["O", 0.0762, 0.9441, 0.1304], ["Ho", 0.4531, 0.6192, 0.9186], ["Zr", 0.2537, 0.8014, 0.7367], ["O", 0.0846, 0.2092, 0.4587], ["O", 0.2514, 0.4687, 0.5263], ["Zr", 0.601, 0.1993, 0.5069], ["Zr", 0.0783, 0.05, 0.3092], ["Ho", 0.9074, 0.3222, 0.7484], ["Zr", 0.7832, 0.0484, 0.1783], ["O", 0.7093, 0.4274, 0.7592], ["Zr", 0.3391, 0.3985, 0.6968], ["O", 0.9937, 0.1309, 0.7236], ["O", 0.6507, 0.1559, 0.3028], ["O", 0.7036, 0.3833, 0.4361], ["Zr", 0.2444, 0.8163, 0.4429], ["O", 0.3461, 0.6846, 0.3071], ["Zr", 0.9012, 0.3245, 0.4063], ["O", 0.9223, 0.1721, 0.2711], ["O", 0.5493, 0.5329, 0.2357], ["O", 0.4604, 0.1546, 0.9082], ["O", 0.4429, 0.7939, 0.8021], ["Ho", 0.5545, 0.8282, 0.5815], ["Zr", 0.5672, 0.7265, 0.2453], ["O", 0.4542, 0.2273, 0.17], ["O", 0.8078, 0.2017, 0.5563], ["O", 0.3691, 0.7126, 0.5547], ["O", 0.193, 0.9861, 0.7865], ["O", 0.4933, 0.5146, 0.6308], ["O", 0.7444, 0.1779, 0.8169], ["O", 0.3455, 0.0072, 0.0728]]}, "run_times": ["r²SCAN and HSE06 on the channel's crystal in our DFT code (8 atoms): 8 s on 16 vCPUs (Intel Xeon).", "melt, quench and vibrations of the glass with PET-MAD, 6 runs (87 atoms): 1,401 to 1,498 s each on 4 vCPUs (AMD EPYC).", "r²SCAN relaxation of the glass in our DFT code, 6 runs (87 atoms): 111 to 267 s each on 16 vCPUs (AMD EPYC, Intel Xeon).", "levels of the glass in our DFT code, once with HSE06 and twice with dielectric-dependent PBE0, 6 runs (87 atoms): 180 to 390 s each on 16 vCPUs (AMD EPYC, Intel Xeon).", "melt and quench of the insulator on the channel with PET-MAD, 10 runs (267 atoms): 757 to 2,320 s each on 16 vCPUs (AMD EPYC, Intel Xeon).", "r²SCAN relaxation of the stack in our DFT code, 10 runs (363 atoms): 226 to 630 s each on 16 vCPUs (AMD EPYC, Intel Xeon)."]}